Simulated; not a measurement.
{"formula": "RhPdB", "space_group": "C2/m", "property": "relaxed structure and formation energy", "method": {"name": "r²SCAN", "program": "dft", "known_error": "On alloys and other crystals with few anions or none in our tests, it missed measured formation enthalpies by 0.05 eV per atom and volumes by 1.5% on average. Its competing phases and elements may have used any of our builds. Put on one zero, their energies agreed within 0.13 meV per atom in nine of ten, but about one magnetic run in fifty ended in another state."}, "notes": ["A learned potential took the relaxation's first steps, and DFT finished it. No distortion of lower symmetry was looked for, except any that an order of spins or orbitals brings, so the crystal may be unstable against one.", "The hull is built from a list of measured and predicted phases of these elements, in the same method. Most of those were relaxed by a learned potential and then loosely by DFT, which in a few left the potential's cell as it was.", "In our tests the cohesive energies of 22 transition metals missed by 0.4 eV per atom on average, and a compound carries its elements' errors in proportion.", "The states at the Fermi level are averaged over about 0.1 eV.", "The formation energy is relative to fcc Rh, fcc Pd (ferromagnetic in r²SCAN, unlike the real metal; the moments lower that metal by about 10 meV per Pd atom) and α-rhombohedral B."], "values": {"formation_energy_eV_per_atom": -0.254, "energy_above_hull_meV_per_atom": 101, "cohesive_energy_eV_per_atom": 5.5, "band_gap_eV": 0.0, "states_at_fermi_level_per_eV_per_atom": 0.45, "unenhanced_sommerfeld_coefficient_mJ_per_K2_per_mol_of_atoms": 1.06, "density_g_per_cm3": 10.4, "volume_Å3_per_atom": 11.72, "magnetic_order": "none", "dimensions_of_bonding": 3, "is_polar": false, "nearest_neighbours_Å": {"B–B": 1.91, "Pd–B": 2.12, "Rh–B": 2.17}, "neighbours": {"Rh": "5 B (2 at 2.17, 2 at 2.21 and 1 at 2.81 Å), 5 Rh (1 at 2.71, 2 at 2.87 and 2 at 3.00 Å) and 6 Pd at 2.84 to 2.99 Å", "Pd": "2 B at 2.12 Å (85° apart), 5 Pd (1 at 2.69, 2 at 2.79 and 2 at 2.87 Å) and 6 Rh at 2.84 to 2.99 Å [1 more B at 2.84 Å]", "B": "1 B at 1.91 Å, 2 Pd at 2.12 Å and 5 Rh (2 at 2.17, 2 at 2.21 and 1 at 2.81 Å)"}, "lowest_mixture_of_other_formulas": [{"formula": "Rh5B4", "space_group": "P6_3/mmc", "share_of_atoms": 0.6, "formation_energy_eV_per_atom": -0.413, "structure_is_from": "the Materials Project"}, {"formula": "Pd5B", "space_group": "P2_1/c", "share_of_atoms": 0.4, "formation_energy_eV_per_atom": -0.226, "structure_is_from": "the Materials Project"}], "energy_above_that_mixture_meV_per_atom": 85}, "structure": {"cell": {"a": 8.978, "b": 2.867, "c": 6.722, "beta": 125.64}, "sites": [["Rh", "4i", 0.0694, 0, 0.367], ["Pd", "4i", 0.3185, 0, 0.8918], ["B", "4i", 0.3769, 0, 0.3555]], "relaxed_in": "r²SCAN", "before_relaxation": {"source": "a calculated one from the Alexandria database", "space_group": "C2/m", "cell": {"a": 9.067, "b": 2.869, "c": 6.818, "beta": 125.59}, "sites": [["Rh", "4i", 0.0697, 0, 0.3662], ["Pd", "4i", 0.3186, 0, 0.8926], ["B", "4i", 0.377, 0, 0.3564]]}}, "notes_on_the_results": {"notes": ["The crystal lies 101 meV per atom above another structure of this formula, one built by analogy with a form of IrPdB, in space group Fdd2. That structure has a formation energy of −0.354 eV per atom and 12.1 Å³ per atom, and is listed with 12 atoms in its primitive cell. On its own mesh of k-points, that structure's gap is zero in r²SCAN.", "No lower state came from starting with parallel or opposed spins."]}, "run_times": {"relaxation_and_ground_state": ["The learned potential PET-MAD, first guess at the structure, which DFT may not use (6 atoms): 17 s on 4 vCPUs (AMD EPYC).", "r²SCAN single point, 8 runs (6 atoms): from 9 s (450 k-points, light settings) to 31 s (1,344 k-points) on 4 vCPUs (Intel Xeon), summing to 2.5 min.", "r²SCAN single point, 4 runs (12 atoms, spin-polarised, light settings): from 14 s (225 k-points) to 32 s (270 k-points) on 16 vCPUs (Intel Xeon), summing to 85 s.", "r²SCAN relaxation, 2 runs (6 atoms): 11 s (540 k-points, 7 steps) and 17 s (1,344 k-points, 4 steps) on 16 vCPUs (Intel Xeon).", "r²SCAN single point with band energies (6 atoms, 756 k-points, bands at 816 k-points): 13 s on 16 vCPUs (Intel Xeon).", "Together these used 45 vCPU-minutes."]}}